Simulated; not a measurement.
{"formula": "BaAu2SnSe4", "space_group": "Ama2", "property": "Mössbauer parameters", "of": {"nucleus": "119Sn"}, "method": {"name": "r²SCAN+rVV10", "program": "dft", "known_error": "In our tests its isomer shifts missed 27 measured ones by 0.12 mm/s on average, and its splittings were typically a quarter off, and too large for tin(II)."}, "notes": ["The parameters are for atoms at rest. Velocities are for the γ ray of 23.87 keV. The splitting has the sign of eQVzz, for the excited level's tabulated quadrupole moment Q of −132 mb (Stone, IAEA, INDC(NDS)-0833, 2021).", "The isomer shift is against CaSnO₃ or SnO₂, from the density at the nucleus by a straight line that is fitted to the measured shifts of 27 sites. How well it ranks similar crystals hasn't been tested.", "Spin–orbit coupling is left out, which can move the gradients at and beside Au and Sn. In our tests it moved some heavy elements' by next to nothing, and Bi's in Bi₂Se₃ by over half."], "caution": "The crystal's structure or ground state is in some doubt; see the notes after the results.", "values": {"sites": {"Sn": {"isomer_shift_mm_per_s": 1.76, "quadrupole_splitting_mm_per_s": 0.75, "Vzz_1e21_V_per_m2": -8.27, "asymmetry": 0.79, "Vzz_axis": "towards a neighbouring Se"}}}, "structure": {"cell": {"a": 12.187, "b": 11.06, "c": 6.731}, "sites": [["Ba", "4a", 0, 0, 0], ["Au", "8c", 0.1359, 0.1815, 0.5183], ["Sn", "4b", 0.25, 0.3684, 0.9546], ["Se", "4b", 0.25, 0.0722, 0.259], ["Se", "4b", 0.25, 0.4222, 0.3136], ["Se", "8c", 0.0696, 0.275, 0.8288]], "relaxed_in": "r²SCAN+rVV10", "starting_structure": "a calculated one from the Open Quantum Materials Database"}, "ground_state": {"method": "r²SCAN+rVV10", "program": "dft", "energy_above_hull_meV_per_atom": 96, "magnetic_order": "none"}, "notes_on_the_results": {"notes": ["By Löwdin's projections, Sn's valence shell holds 1.30 s and 2.05 p electrons, of which the p orbital along the axis of Vzz holds 0.71 electrons, and the two across it 0.67 each on average. These counts move charge from anions to cations, so they compare only between sites with like neighbours, and to about 0.03 electron. In our tests an imbalance of under 0.2 electron followed the gradient poorly. In a few test crystals an s electron was worth about +3.6 mm/s of shift, and a p electron −0.4.", "The remaining notes are on the crystal's structure and ground state.", "The crystal lies 96 meV per atom above another structure of this formula, one built by analogy with a form of BaAu₂SnS₄, in space group C222_1.", "In r²SCAN+rVV10, a gap as narrow as this crystal's is often half the real one, or less."]}, "run_times": {"this_property": ["r²SCAN+rVV10 single point with electric field gradients (16 atoms, 108 k-points): 21 s on 16 vCPUs (Intel Xeon).", "r²SCAN+rVV10 single point (16 atoms, 108 k-points): 26 s on 16 vCPUs (Intel Xeon).", "Together these used 13 vCPU-minutes."]}}